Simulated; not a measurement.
{"formula": "La0.25Bi0.75VO4", "space_group": "I4_1/amd", "property": "random alloy", "of": {"alloy": "La1-xBixVO4", "x": 0.75}, "method": {"name": "r²SCAN on a special quasirandom cell of 96 atoms, at 0 K and without the entropy of mixing; the gap is HSE06's without spin–orbit coupling, self-consistent on one k-point, plus what a dense mesh adds in the end members, and with degenerate band edges averaged", "program": "The DFT code, and icet 4.0 for the arrangement"}, "notes": ["In our tests two codes' mixing energies differed by up to 1.3 meV per atom, which here would be 0.04 eV in the interaction parameter.", "The cell holds only 4 La atoms, so it is a rough stand-in for a random alloy, above all for the bowing.", "The distances are means over each shared site's 8 nearest atoms.", "Coordinates of k are in the reciprocal axes of the conventional cell."], "values": {"band_gap_eV": 4.08, "band_gap_with_spin_orbit_eV": 3.87, "gap_type": "direct", "valence_top_at": "near k = (0, 0, 0.67)", "conduction_bottom_at": "near k = (0, 0, 0.67)", "gaps_to_the_conduction_edge_at_other_points_eV": {"zone-boundary point k = (0.5, 0, 0.5)": 4.17, "Γ": 4.31}, "bowing_at_this_x_eV": 0.66, "bowing_with_spin_orbit_eV": 0.91, "end_members_gaps_in_this_structure_eV": {"LaVO4": 4.58, "BiVO4": 3.75}, "mixing_energy_meV_per_atom": 2.0, "interaction_parameter_eV_per_shared_site": 0.064, "formation_energy_eV_per_atom": -2.406, "density_g_per_cm3": 5.83, "volume_Å3_per_atom": 14.55, "volume_above_vegards_law_percent": 0.1, "mean_nearest_neighbour_distances_Å": {"La–O": 2.5, "Bi–O": 2.45}}, "structure": {"origin_choice": 2, "cell": {"a": 7.347, "c": 6.467}, "sites": [[{"La": 0.25, "Bi": 0.75}, "4a", 0, 0.75, 0.125], ["V", "4b", 0, 0.25, 0.375], ["O", "16h", 0, 0.0701, 0.2066]], "relaxed_in": "r²SCAN", "starting_structure": "one between the relaxed LaVO4 and BiVO4, both begun in the structure of LaVO4, which is a calculated one from the Materials Project"}, "ground_state": {"method": "r²SCAN", "program": "dft", "energy_above_hull_meV_per_atom": 2}, "notes_on_the_results": {"notes": ["The gap with spin–orbit coupling is HSE06's, less the 0.21 eV that the coupling takes from r²SCAN's gap in this cell.", "The bowing is of the gap near k = (0, 0, 0.67), which is 5.59 eV in LaVO4 and 3.75 in BiVO4.", "The structure is the supercell's average, in LaVO4's symmetry, and the atoms lie up to 0.06 Å from its sites. A learned potential took the relaxation's first steps, and DFT finished it.", "The formation energy is relative to rhombohedral Bi, double hcp La, bcc V and O₂ molecules.", "The LaVO₄ on the hull lies 10 meV per atom below a measured form, which is in space group P2_1/c (COD 2300278).", "Another structure of this formula, one built by analogy with a form of GdY₃V₄O₁₆, in space group C222, lies 1 meV per atom above the crystal, which counts as a tie, and has nearly the same volume."], "on_the_method": {"known_error": "In our tests on 35 oxides of early transition metals to which it gave over 4 eV, HSE06's gap was always wider than the measured one, mostly an edge of absorption, by 1.0 eV on average."}}, "run_times": {"this_property": ["r²SCAN single point, 3 runs (12 atoms): from 4 s (6×6×6 k-mesh) to 8 s (4×4×4 k-mesh) on 4 vCPUs (AMD EPYC), summing to 17 s.", "r²SCAN relaxation (12 atoms, 45 k-points, 6 steps): 5 s on 4 vCPUs (AMD EPYC).", "r²SCAN single point with band energies, 2 runs (12 atoms, 45 k-points): 5 s (bands at 22 k-points) and 7 s (bands at 60 k-points) on 4 vCPUs (AMD EPYC).", "The learned potential PET-OMat, first guess at the structure, which DFT may not use (12 atoms): 9 s on 4 vCPUs (AMD EPYC).", "r²SCAN single point, 4 runs (12 atoms): from 3 s (4×4×4 k-mesh) to 5 s (6×6×6 k-mesh) on 4 vCPUs (AMD EPYC), summing to 18 s.", "r²SCAN relaxation, 3 runs (12 atoms): from 5 s (32 k-points, 2 steps) to 6 s (45 k-points, 6 steps) on 4 vCPUs (AMD EPYC), summing to 17 s.", "r²SCAN relaxation (96 atoms, 2×2×2 k-mesh, 5 steps): 75 s on 16 vCPUs (Intel Xeon).", "r²SCAN single point with band energies, 5 runs (12 atoms): from 2 s (2×2×2 k-mesh, bands at 3 k-points) to 10 s (4×4×4 k-mesh, bands at 61 k-points) on 4 vCPUs (AMD EPYC), summing to 23 s.", "r²SCAN single point with band energies (96 atoms, 1 k-point, bands at 3 k-points): 25 s on 16 vCPUs (Intel Xeon).", "The learned potential PET-MAD, relaxations of the shaken end members, with the choice of their supercell (96 atoms): 65 s on 4 vCPUs (AMD EPYC).", "HSE06 single point with band energies, 4 runs (12 atoms, bands at 3 k-points): from 9 s (2×2×2 k-mesh) to 18 s (4×4×4 k-mesh) on 16 vCPUs, summing to 52 s.", "icet and the learned potential PET-MAD, search for a special quasirandom structure, and its relaxation to start DFT from (96 atoms): 39 s on 4 vCPUs (AMD EPYC).", "r²SCAN+SOC single point with band energies, 2 runs (12 atoms, 2×2×2 k-mesh, bands at 3 k-points): 5 s each on 4 vCPUs (AMD EPYC).", "r²SCAN+SOC single point with band energies (96 atoms, 1 k-point, bands at 1 k-point): 34 s on 16 vCPUs (AMD EPYC).", "HSE06 single point with unfolded bands (96 atoms, 1 k-point, bands at 3 k-points): 24 min on 16 vCPUs (Intel Xeon).", "Together these used 7.4 vCPU-hours.", "Its runs, timed or not, include those on its pure end members."]}}